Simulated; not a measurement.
{"formula": "Ba4Mg3Zn", "space_group": "Pmm2", "property": "Bader charges", "method": {"name": "r²SCAN, with Bader's analysis of the density", "program": "our DFT code", "known_error": "In our tests on over 100 crystals, our DFT code's and VASP's mean charges of an element differed by 0.01 e in the median, and by about 0.3 e at most, in perchlorates, where our DFT code's match a calculation with all the electrons."}, "notes": ["Sites are numbered by element in the order of the structure's list, and are given only where an element's atoms differ by 0.05 e or more.", "A Bader charge is not an oxidation state: in a salt it's usually smaller, and in an alloy it also counts how the atoms share the space.", "Our own script averages the atoms' charges, and gives any maximum of the density on a bond between two like atoms of a non-metal or metalloid to those atoms.", "The remaining notes are on the crystal's structure and ground state.", "r²SCAN can give a metal moments that are too large, or that the real one lacks, and can choose the wrong order."], "caution": "Some of these results are doubtful; see the notes after them.", "values": {"mean_charges_e": null}, "structure": {"cell": {"a": 4.96, "b": 5.339, "c": 13.018}, "sites": [["Ba", "1a", 0, 0, 0], ["Ba", "1b", 0, 0.5, 0.273], ["Ba", "1c", 0.5, 0, 0.4957], ["Ba", "1d", 0.5, 0.5, 0.8041], ["Mg", "1a", 0, 0, 0.7077], ["Mg", "1b", 0, 0.5, 0.5867], ["Mg", "1c", 0.5, 0, 0.1948], ["Zn", "1d", 0.5, 0.5, 0.0885]], "relaxed_in": "r²SCAN", "starting_structure": "a calculated one from the Alexandria database"}, "ground_state": {"method": "r²SCAN", "program": "our DFT code", "energy_above_hull_meV_per_atom": 79, "magnetic_order": "ferromagnetic", "kind_of_order_is_decided_in_this_method": false}, "notes_on_the_results": {"notes": ["A run for this analysis departs from the ground state's: a moment differs by 0.25 μB. So one of the two isn't converged, or they are in different states. For that reason its figures, which follow, don't count as the crystal's values.", "Bader charges, in e, as each element's mean: Ba +0.95, Mg −0.69 and Zn −1.74.", "Where an element's atoms differ, their charges by site are: Mg1 −0.91, Mg2 −0.94 and Mg3 −0.21.", "The atoms' regions have mean volumes, in Å³, of: Ba 39.7, Mg 45.2 and Zn 50.3.", "The remaining notes are on the crystal's structure and ground state.", "Another structure of this formula, one from Alexandria in space group P4/mmm, lies 41 meV per atom below the crystal.", "The magnetic order is undecided, since a rougher run with opposed spins, which are slight within the atomic spheres, ended near or below parallel spins and wasn't followed up."]}, "run_times": {"this_property": ["Our DFT code, r²SCAN single point with Bader charges (8 atoms, 240 k-points, spin-polarised): 3.3 min on 16 vCPUs (Intel Xeon)."]}}